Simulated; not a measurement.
{"formula": "Co2(SO4)3", "space_group": "P-1", "property": "band gap", "method": {"name": "HSE06, without phonons or spin–orbit coupling", "program": "dft", "known_error": "In our tests on 44 magnetic insulators of 3d metals, HSE06 missed the measured gap, mostly an edge of absorption, by 0.7 eV on average, and was usually too wide."}, "notes": ["HSE06's band edges were sought on its k-mesh, at points where the ground state's bands lie at or near their edges, and where its own levels pointed to a narrower gap. So a place that symmetry doesn't fix is usually taken from those bands, and is only rough.", "Excitations within a partly filled d shell can absorb light far below this gap.", "Coordinates of k are in the reciprocal axes of the conventional cell.", "The remaining notes are on the crystal's structure and ground state.", "r²SCAN+U can choose the wrong magnetic order, or give one to a crystal that really has none.", "With a U, an order of the d orbitals can distort a crystal far more than it really does."], "structure": {"cell": {"a": 8.097, "b": 8.165, "c": 8.714, "alpha": 62.54, "beta": 63.46, "gamma": 60.75}, "sites": [["Co", "2i", 0.1419, 0.1437, 0.0688], ["Co", "2i", 0.3524, 0.3517, 0.4528], ["S", "2i", 0.0373, 0.7463, 0.2518], ["S", "2i", 0.2463, 0.5506, 0.7441], ["S", "2i", 0.4641, 0.0337, 0.2488], ["O", "2i", 0.016, 0.7984, 0.0722], ["O", "2i", 0.1178, 0.7488, 0.7604], ["O", "2i", 0.1232, 0.8749, 0.2384], ["O", "2i", 0.1605, 0.2191, 0.6142], ["O", "2i", 0.1644, 0.5374, 0.3003], ["O", "2i", 0.1993, 0.3975, 0.9117], ["O", "2i", 0.221, 0.5392, 0.5916], ["O", "2i", 0.2657, 0.1268, 0.2198], ["O", "2i", 0.3839, 0.9801, 0.924], ["O", "2i", 0.4551, 0.5242, 0.7066], ["O", "2i", 0.4767, 0.8361, 0.3821], ["O", "2i", 0.4838, 0.1587, 0.3126]], "relaxed_in": "r²SCAN+U (U = 2.3 eV on Co)", "starting_structure": "a guess, made by putting other elements into another crystal's structure, and relaxing or resizing it with learned potentials"}, "values": {"band_gap_eV": 2.54, "gap_type": "indirect", "valence_top_at": "Γ", "conduction_bottom_at": "zone-boundary point k = (0, 0, 0.5)", "least_direct_gap_eV": 2.59, "least_direct_gap_at": "near k = (0, 0, 0.33)", "sizes_of_the_largest_moments_within_atomic_spheres_μB": {"Co": 3.14, "O": 0.11}}, "ground_state": {"method": "r²SCAN+U", "program": "dft", "energy_above_hull_meV_per_atom": 29, "band_gap_eV": 1.28, "magnetic_order": "antiferromagnetic", "kind_of_order_is_decided_in_this_method": false}, "notes_on_the_results": {"notes": ["The remaining notes are on the crystal's structure and ground state.", "The crystal's relaxation began in space group R-3 with 34 atoms in the primitive cell, and didn't keep that symmetry."]}, "run_times": {"this_property": ["HSE06 single point with band energies (34 atoms, 3×3×3 k-mesh, bands at 9 k-points, spin-polarised): 3.6 min on 32 vCPUs (Intel Xeon)."]}}